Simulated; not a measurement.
{"formula": "Rb2CePuS4", "space_group": "P2/m", "property": "band gap", "method": {"name": "HSE06, without phonons or spin–orbit coupling", "program": "dft", "known_error": "We have no test on such magnets, and in our tests on four magnetic dioxides of actinides HSE06 missed the measured gap by 0.3 eV on average."}, "notes": ["The least direct gap is taken within one spin.", "HSE06 with spin–orbit coupling isn't set up here for magnets.", "Spin–orbit coupling, which is left out, splits a partly filled f shell, and may change this gap markedly.", "Coordinates of k are in the reciprocal axes of the conventional cell.", "The remaining notes are on the crystal's structure and ground state.", "r²SCAN leaves the 4f electron of trivalent Ce at the Fermi level, which can make an insulator a metal. A partly filled 4f shell has several states in r²SCAN, and a calculation can end in one that is up to 0.1 eV per atom above the lowest.", "A partly filled 5f shell has several states in r²SCAN, and a calculation can end in one that is up to 0.1 eV per atom above the lowest, with another gap and another ranking of the magnetic orders.", "r²SCAN puts the filled 5f levels of plutonium too high and the empty ones too low, so the real gap may be much wider than r²SCAN's.", "r²SCAN+rVV10 can choose the wrong magnetic order, or give one to a crystal that really has none."], "caution": "The crystal's structure or ground state is in some doubt; see the notes after the results.", "values": {"band_gap_eV": 2.24, "gap_type": "indirect", "valence_top_at": "Γ", "conduction_bottom_at": "zone-boundary point k = (0.5, 0.5, −0.5)", "least_direct_gap_eV": 2.29, "least_direct_gap_at": "Γ", "band_gap_with_spin_orbit_eV": null}, "structure": {"cell": {"a": 7.302, "b": 4.195, "c": 7.96, "beta": 107.8}, "sites": [["Rb", "1a", 0, 0, 0], ["Rb", "1e", 0.5, 0.5, 0], ["Ce", "1f", 0, 0.5, 0.5], ["Pu", "1g", 0.5, 0, 0.5], ["S", "2m", 0.2364, 0, 0.6986], ["S", "2n", 0.272, 0.5, 0.3043]], "relaxed_in": "r²SCAN+rVV10", "starting_structure": "a calculated one from the Alexandria database"}, "ground_state": {"method": "r²SCAN+rVV10", "program": "dft", "energy_above_hull_meV_per_atom": 0, "band_gap_eV": 0.3, "magnetic_order": "ferrimagnetic", "kind_of_order_is_decided_in_this_method": false}, "notes_on_the_results": {"notes": ["Both edges belong to the majority spin.", "The remaining notes are on the crystal's structure and ground state.", "The ground state's moments on plutonium are the spins alone, without the orbital moments that spin–orbit coupling brings. The real moments on plutonium, and their order, may be quite different, or they may vanish.", "The magnetic order is undecided, since the states that were compared may fill their orbitals differently.", "An earlier run with moments ended about 23 meV per atom below the ground state that is given, in a state of the electrons that the final runs didn't find again. So the crystal's energy is probably too high by about that, and the differences between its magnetic orders are in doubt."]}, "run_times": {"this_property": ["HSE06 single point with band energies, 2 runs (8 atoms, 45 k-points, bands at 8 k-points, spin-polarised): 3.5 to 5.0 min each on 16 vCPUs.", "PBEsol+U single point, 2 runs (8 atoms, 12 k-points, spin-polarised): 15 s each on 4 vCPUs.", "PBEsol+U search for the lowest filling of the orbitals (8 atoms, 12 k-points, spin-polarised, light settings): 39 s on 4 vCPUs (Intel Xeon).", "Together these used 2.4 vCPU-hours."]}}